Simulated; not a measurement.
{"formula": "Na6ZnO4", "space_group": "P6_3mc", "property": "spin–orbit splittings at the band edges", "method": {"name": "r²SCAN with spin–orbit coupling", "program": "dft", "known_error": "In our tests on 11 semiconductors with no atom heavier than tellurium, r²SCAN's split-off energies were typically 5% under the measured ones (in Carrier and Wei, arXiv:cond-mat/0403409), while its gaps are usually too narrow, and its spin splittings have had only one test against measurement (Sakano et al., arXiv:1205.3005)."}, "notes": ["The bands, and so the gap, were made self-consistent with spin–orbit coupling, with no atom moved.", "The remaining notes are on the crystal's structure and ground state.", "The gap of an oxide of Zn, Cd, In or tetravalent Sn in r²SCAN is often half the real one."], "caution": "The crystal's structure or ground state is in some doubt; see the notes after the results.", "structure": {"cell": {"a": 7.524, "c": 5.813}, "sites": [["Na", "6c", 0.1423, 0.8577, 0], ["Na", "6c", 0.4636, 0.5364, 0.3312], ["Zn", "2b", "1/3", "2/3", 0.7222], ["O", "2b", "1/3", "2/3", 0.0605], ["O", "6c", 0.1887, 0.8113, 0.6095]], "relaxed_in": "r²SCAN", "starting_structure": "a calculated one from the Materials Project"}, "values": {"r²SCAN_gap_without_the_coupling_eV": 2.21, "r²SCAN_gap_with_the_coupling_eV": 2.21, "valence_top_at": "Γ", "conduction_bottom_at": "Γ", "valence_spin_splitting_meV": 0, "valence_spin_splitting_coefficient_α_eV_Å": "under 0.05", "conduction_spin_splitting_meV": 0, "conduction_spin_splitting_coefficient_α_eV_Å": "under 0.05"}, "ground_state": {"method": "r²SCAN", "program": "dft", "energy_above_hull_meV_per_atom": 0, "magnetic_order": "none"}, "notes_on_the_results": {"notes": ["Without the coupling, neither edge is a threefold level that lies clear of the other bands, so no split-off energy is given.", "Spins at the valence edge: the band's two branches lie within 1 meV of each other. Near Γ they have no splitting that is linear in k, or one with a coefficient under 0.05 eV Å.", "Spins at the conduction edge: the band's two branches lie within 1 meV of each other. Near Γ they have no splitting that is linear in k, or one with a coefficient under 0.05 eV Å.", "The remaining notes are on the crystal's structure and ground state.", "Learned potentials relaxed some other structures of this formula and put them higher, and DFT didn't calculate them, so one may still be lower."]}, "run_times": {"this_property": ["r²SCAN+SOC single point with band energies (22 atoms, 36 k-points, with a search for the band edges over many further k-points): 39 s on 16 vCPUs (AMD EPYC)."]}}